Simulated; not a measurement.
{"formula": "GeBSe4", "space_group": "I4_1/a", "property": "electric field gradients and quadrupole couplings", "method": {"name": "r²SCAN+rVV10", "program": "dft", "known_error": "In our tests on 74 crystals, 83 quadrupole couplings of various elements lay typically 10% from the measured ones, and within 25% four times in five, though small ones can be far off."}, "notes": ["The gradients are for atoms at rest. Vzz is the tensor's principal value of largest size. A coupling is the size of eQVzz/h, for the isotope's tabulated quadrupole moment Q (Stone, IAEA, INDC(NDS)-0833, 2021)."], "caution": "Some of these results are doubtful; see the notes after them.", "values": {"sites": {"Ge": {"Vzz_1e21_V_per_m2": 0.98, "asymmetry": 0.0, "isotope": "73Ge", "quadrupole_coupling_size_MHz": 4.66, "highest_NQR_line_MHz": 0.777}, "B": {"Vzz_1e21_V_per_m2": -0.03}, "Se": {"Vzz_1e21_V_per_m2": 25.6, "asymmetry": 0.77}}}, "structure": {"origin_choice": 2, "cell": {"a": 4.836, "c": 23.168}, "sites": [["Ge", "4a", 0, 0.25, 0.125], ["B", "4b", 0, 0.25, 0.625], ["Se", "16f", 0.2226, 0.0251, 0.6857]], "relaxed_in": "r²SCAN+rVV10", "starting_structure": "a calculated one from the Alexandria database"}, "ground_state": {"method": "r²SCAN+rVV10", "program": "dft", "energy_above_hull_meV_per_atom": 77, "magnetic_order": "none"}, "notes_on_the_results": {"notes": ["By Löwdin's projections, B's p orbital along the axis of Vzz holds 0.78 electrons, and the two across it 0.79 each on average. These counts move charge from anions to cations, so they compare only between sites with like neighbours, and to about 0.03 electron. In our tests an imbalance of under 0.2 electron followed the gradient poorly.", "At Ge and Se, a coarser mesh of k-points may change the gradient by up to a quarter, or by 0.04 × 10²¹ V/m² where it is small.", "At B the asymmetry comes out as 0.05, with Vzz along c, and 11B's coupling and highest NQR line as 0.026 and 0.013 MHz. Only Vzz is given as a value, and it shows only that the gradient is near zero, since in a metal so small a one may be mostly the k-mesh's noise.", "The remaining notes are on the crystal's structure and ground state.", "The crystal's relaxation began in space group P-1 with 12 atoms in the primitive cell, and ended within 0.03 Å of the higher symmetry of space group I4_1/a."]}, "run_times": {"this_property": ["r²SCAN+rVV10 single point with electric field gradients, 2 runs (12 atoms): 23 s (360 k-points) and 43 s (770 k-points) on 16 vCPUs (AMD EPYC).", "r²SCAN+rVV10 single point (12 atoms, 360 k-points): 38 s on 16 vCPUs (AMD EPYC).", "Together these used 28 vCPU-minutes."]}}